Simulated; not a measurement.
{"formula": "InSb2Se4Br", "space_group": "C2/m", "property": "formation and cohesive energy", "units": {"formation energy": "eV per atom", "cohesive energy": "eV per atom"}, "notes": ["The measured volume is a single paper's, mostly at room temperature, and other papers' can differ from it by 1 or 2%.", "These energies are for 0 K, without zero-point motion, and without spin–orbit coupling unless their method names it.", "The starting structure is a measured one from the Crystallography Open Database, with 16 atoms in the primitive cell.", "A method without structure_from relaxed the crystal itself. Its time sums all of its runs on this crystal, with any search of magnetic orders. A method with structure_from starts from that ground state, whose runs its time leaves out, and so does one with relaxed_again_from, which then relaxes the crystal by its own method. Runs on elements and free atoms, which many crystals share, are mostly left out too. Machines differ, so like runs' times can differ severalfold. K-points are counted before symmetry."], "calculated": {"the local density approximation": [{"method": "LDA", "program": "our DFT code", "notes": ["Its PAW files were made for PBE, and in tests two programs' LDA formation energies typically differed by 0.01 eV per atom, and by 0.02 in oxides."], "values": {"formation energy": -0.407}, "volume_above_measured_percent": -5.2, "vCPU_hours": 0.34, "longest_run": "Our DFT code, LDA relaxation (16 atoms, 24 k-points, 9 steps): 74 s on 4 vCPUs (Intel Xeon)"}], "GGAs": [{"method": "AM05", "program": "VASP 6.6.1", "values": {"formation energy": -0.413}, "volume_above_measured_percent": 2.1}, {"method": "BLYP", "program": "our DFT code", "caution": "Some of these results are doubtful; see the notes after them.", "values": {"formation energy": -0.392}, "volume_above_measured_percent": 90.2, "vCPU_hours": 0.61, "longest_run": "Our DFT code, BLYP relaxation (16 atoms, 24 k-points, 30 steps): 5.4 min on 4 vCPUs (Intel Xeon)", "notes_on_the_results": {"notes": ["Its relaxation moved far from the starting structure, so its bonding may differ from the real crystal's.", "Its layers, chains or molecules are all but unbound in this functional, so its volume probably depends on where the relaxation stopped."]}}, {"method": "PBE", "program": "VASP 6.6.1", "values": {"formation energy": -0.416}, "volume_above_measured_percent": 8.4}, {"method": "PBE", "program": "our DFT code", "values": {"formation energy": -0.419}, "volume_above_measured_percent": 8.4, "vCPU_hours": 0.24, "longest_run": "Our DFT code, PBE single point with band energies (16 atoms, 24 k-points, bands at 33 k-points): 48 s on 4 vCPUs (Intel Xeon)"}, {"method": "PBEsol", "program": "our DFT code", "values": {"formation energy": -0.416}, "volume_above_measured_percent": -1.5, "vCPU_hours": 0.32, "longest_run": "Our DFT code, PBEsol relaxation (16 atoms, 24 k-points, 10 steps): 66 s on 4 vCPUs (Intel Xeon)"}, {"method": "PBEsol", "program": "VASP 6.6.1", "values": {"formation energy": -0.413}, "volume_above_measured_percent": -1.6}, {"method": "revPBE", "program": "our DFT code", "caution": "Some of these results are doubtful; see the notes after them.", "values": {"formation energy": -0.398}, "volume_above_measured_percent": 57.7, "vCPU_hours": 0.74, "longest_run": "Our DFT code, revPBE relaxation (16 atoms, 24 k-points, 22 steps): 3.6 min on 4 vCPUs (Intel Xeon)", "notes_on_the_results": {"notes": ["Its relaxation moved far from the starting structure, so its bonding may differ from the real crystal's.", "Its layers, chains or molecules are all but unbound in this functional, so its volume probably depends on where the relaxation stopped."]}}, {"method": "RPBE", "program": "our DFT code", "caution": "Some of these results are doubtful; see the notes after them.", "values": {"formation energy": -0.394}, "volume_above_measured_percent": 53.4, "vCPU_hours": 0.63, "longest_run": "Our DFT code, RPBE relaxation (16 atoms, 24 k-points, 22 steps): 3.5 min on 4 vCPUs (Intel Xeon)", "notes_on_the_results": {"notes": ["Its relaxation moved far from the starting structure, so its bonding may differ from the real crystal's.", "Its layers, chains or molecules are all but unbound in this functional, so its volume probably depends on where the relaxation stopped."]}}], "GGAs with dispersion forces": [{"method": "BEEF-vdW", "program": "VASP 6.6.1", "values": {"formation energy": -0.422}, "volume_above_measured_percent": 11.0}, {"method": "optB86b-vdW", "program": "VASP 6.6.1", "values": {"formation energy": -0.42}, "volume_above_measured_percent": 1.0}, {"method": "optB88-vdW", "program": "VASP 6.6.1", "values": {"formation energy": -0.423}, "volume_above_measured_percent": 3.7}, {"method": "PBE+D3", "program": "our DFT code", "values": {"formation energy": -0.423}, "volume_above_measured_percent": -1.2, "vCPU_hours": 0.34, "longest_run": "Our DFT code, PBE+D3 relaxation (16 atoms, 24 k-points, 9 steps): 62 s on 4 vCPUs (Intel Xeon)"}, {"method": "rev-vdW-DF2", "program": "VASP 6.6.1", "values": {"formation energy": -0.416}, "volume_above_measured_percent": 1.4}, {"method": "revPBE+D3", "program": "our DFT code", "values": {"formation energy": -0.427}, "volume_above_measured_percent": -3.7, "vCPU_hours": 0.27, "longest_run": "Our DFT code, revPBE+D3 relaxation (16 atoms, 24 k-points, 9 steps): 65 s on 4 vCPUs (Intel Xeon)"}, {"method": "rVV10", "program": "VASP 6.6.1", "values": {"formation energy": -0.398}, "volume_above_measured_percent": 5.6}, {"method": "vdW-DF-cx", "program": "VASP 6.6.1", "values": {"formation energy": -0.416}, "volume_above_measured_percent": -1.1}, {"method": "vdW-DF2", "program": "VASP 6.6.1", "values": {"formation energy": -0.396}, "volume_above_measured_percent": 16.9}, {"method": "vdW-DF3-opt2", "program": "VASP 6.6.1", "values": {"formation energy": -0.414}, "volume_above_measured_percent": 0.5}], "meta-GGAs": [{"method": "LAK", "program": "VASP 6.6.1", "values": {"formation energy": -0.474}, "volume_above_measured_percent": 11.9}, {"method": "MS2", "program": "VASP 6.6.1", "values": {"formation energy": -0.415}, "volume_above_measured_percent": 2.3}, {"method": "revTPSS", "program": "VASP 6.6.1", "notes": ["In our tests this functional took one or more elements, which it isn't run on, to energies that seem too low by over 0.1 eV per atom. A compound could do the same."], "values": {"formation energy": -0.457}, "volume_above_measured_percent": 2.1}, {"method": "r²SCAN", "program": "our DFT code", "values": {"formation energy": -0.506, "cohesive energy": 2.87}, "volume_above_measured_percent": 5.4, "vCPU_hours": 0.38, "longest_run": "Our DFT code, r²SCAN single point (16 atoms, 24 k-points, spin-polarised): 49 s on 4 vCPUs (Intel Xeon)"}, {"method": "r²SCAN", "program": "VASP 6.6.1", "values": {"formation energy": -0.506, "cohesive energy": 2.87}, "volume_above_measured_percent": 5.3}, {"method": "r²SCAN", "program": "ABINIT 10.8.3", "values": {"formation energy": -0.505}, "volume_above_measured_percent": 5.3}, {"method": "r²SCAN+D3", "program": "our DFT code", "values": {"formation energy": -0.508}, "volume_above_measured_percent": 1.3, "vCPU_hours": 0.33, "longest_run": "Our DFT code, r²SCAN+D3 single point (16 atoms, 24 k-points, spin-polarised): 51 s on 4 vCPUs (Intel Xeon)"}, {"method": "r²SCAN+D4", "program": "our DFT code", "values": {"formation energy": -0.507}, "volume_above_measured_percent": 2.3, "vCPU_hours": 0.32, "longest_run": "Our DFT code, r²SCAN+D4 single point (16 atoms, 24 k-points, spin-polarised): 20 s on 4 vCPUs (AMD EPYC)"}, {"method": "r²SCAN+rVV10", "program": "our DFT code", "values": {"formation energy": -0.506, "cohesive energy": 3.07}, "volume_above_measured_percent": 1.3, "vCPU_hours": 0.42, "longest_run": "Our DFT code, r²SCAN+rVV10 relaxation (16 atoms, 81 k-points, 6 steps): 46 s on 16 vCPUs (Intel Xeon)"}, {"method": "SCAN", "program": "VASP 6.6.1", "values": {"formation energy": -0.439}, "volume_above_measured_percent": 3.2}, {"method": "r²SCAN+rVV10, corrected for spin–orbit coupling", "program": "our DFT code", "structure_from": "r²SCAN+rVV10", "spin_orbit_shift_from": {"formation energy": "r²SCAN+rVV10+SOC in our DFT code"}, "values": {"formation energy": -0.5}, "vCPU_hours": 0.13, "longest_run": "Our DFT code, r²SCAN+rVV10+SOC single point with band energies (16 atoms, 24 k-points, bands at 12 k-points): 29 s on 16 vCPUs (AMD EPYC)"}, {"method": "r²SCAN, corrected for spin–orbit coupling", "program": "our DFT code", "structure_from": "r²SCAN", "spin_orbit_shift_from": {"formation energy": "r²SCAN+SOC in our DFT code"}, "values": {"formation energy": -0.5}, "vCPU_hours": 0.067, "longest_run": "Our DFT code, r²SCAN+SOC single point with band energies (16 atoms, 24 k-points, bands at 12 k-points): 15 s on 16 vCPUs (AMD EPYC)"}], "hybrid functionals": [{"method": "HSE06", "program": "our DFT code", "values": {"formation energy": -0.467}, "volume_above_measured_percent": 6.2, "vCPU_hours": 1.8, "longest_run": "Our DFT code, HSE06 single point with band energies (16 atoms, 48 k-points, bands at 4 k-points): 91 s on 32 vCPUs (AMD EPYC)"}, {"method": "HSE06", "program": "VASP 6.6.1", "values": {"formation energy": -0.474}, "volume_above_measured_percent": 4.1}, {"method": "HSE06+D3", "program": "our DFT code", "values": {"formation energy": -0.48}, "volume_above_measured_percent": -4.7, "vCPU_hours": 1.4, "longest_run": "Our DFT code, HSE06+D3 relaxation (16 atoms, 15 k-points, 8 steps): 99 s on 16 vCPUs (Intel Xeon)"}, {"method": "HSEsol", "program": "our DFT code", "values": {"formation energy": -0.479}, "volume_above_measured_percent": -0.8, "vCPU_hours": 44, "longest_run": "Our DFT code, HSEsol single point with band energies (16 atoms, 48 k-points, bands at 5 k-points): 76 min on 32 vCPUs (Intel Xeon)"}, {"method": "PBE0", "program": "our DFT code", "values": {"formation energy": -0.475}, "volume_above_measured_percent": 6.2, "vCPU_hours": 1.4, "longest_run": "Our DFT code, PBE0 relaxation (16 atoms, 15 k-points, 8 steps): 87 s on 16 vCPUs (AMD EPYC)"}, {"method": "r²SCAN0", "program": "our DFT code", "values": {"formation energy": -0.528}, "volume_above_measured_percent": 4.5, "vCPU_hours": 1.6, "longest_run": "Our DFT code, r²SCAN0 relaxation (16 atoms, 15 k-points, 7 steps): 82 s on 16 vCPUs (AMD EPYC)"}, {"method": "r²SCANh", "program": "our DFT code", "values": {"formation energy": -0.516}, "volume_above_measured_percent": 5.0, "vCPU_hours": 1.3, "longest_run": "Our DFT code, r²SCANh relaxation (16 atoms, 15 k-points, 7 steps): 88 s on 16 vCPUs (Intel Xeon)"}, {"method": "HSE06, corrected for spin–orbit coupling", "program": "our DFT code", "structure_from": "HSE06", "spin_orbit_shift_from": {"formation energy": "r²SCAN+SOC in our DFT code"}, "values": {"formation energy": -0.461}, "vCPU_hours": 1.1, "longest_run": "Our DFT code, HSE06+SOC single point with band energies (16 atoms, 12 k-points, bands at 2 k-points): 1.9 min on 32 vCPUs (AMD EPYC)"}]}, "without_a_value": [{"methods": ["B3LYP in our DFT code"], "why": "It ran, and gave no value of this that we count. Its report says: Elemental Sb couldn't be calculated in B3LYP, so there is no formation energy."}, {"methods": ["r²SCAN-L in VASP"], "why": "Our set-up doesn't run it."}, {"methods": ["OFR2 in VASP"], "why": "Our set-up doesn't run it."}], "notes_on_the_results": {"notes_on_several_methods": [{"methods": ["PBE+D3", "revPBE+D3", "rVV10", "r²SCAN+D3", "r²SCAN+D4", "HSE06+D3"], "note": "Its formation energy is from fcc In (space group Fm-3m, not its usual form), rhombohedral Sb (space group R-3m), trigonal Se (space group P3_121) and solid Br₂ (space group Cmce)."}]}}